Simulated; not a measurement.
{"property": "how strain changes a point defect's energies", "host": "bcc Mo", "formula": "Mo", "defect": "Hf on a site of Mo", "symbol": "Hf_Mo", "method": "Plane-wave PAW DFT, in a supercell of 128 sites with 6×6×6 k-points, Methfessel–Paxton smearing of 0.2 eV and the defect's own symmetry, at 0 K and without vibrations, dispersion or spin–orbit coupling. It started on that site and was rattled and relaxed, and no other site was searched. PBEsol relaxed the atoms to 0.005 eV/Å without strain, and to 0.01 at each strain of the series. r²SCAN and RPBE each moved the atoms again, without strain. Each method has its own lattice and elastic constants, and its cutoff's middle is 390 eV in PBEsol, 450 eV in r²SCAN and 390 eV in RPBE. Each relaxed cell was searched for lower electronic states of that symmetry. A strained one starts from the unstrained structure and magnetic order, so another form may come lower under strain. Dipoles come from the stress less the perfect supercell's, averaged over the defect's own symmetry.", "known_error": "On about 4×4×4 k-points the main method (PBEsol, or RPBE in Fe, Co and Ni) missed 63 measured volumes of solutes and vacancies in elemental metals by just over 25% of their mean size on average, with every clear sign right, which narrowly fails a mark that was set beforehand. It was worst in iron and for both vacancies that were checked, whose contractions came out about twice the measured ones. No compound was checked. The series' departures from straight lines depend on the k-mesh, and are unsure.", "definitions": "Strain and stress are positive in tension. The conventional cell's a lies along x and its b in the plane of x and y, and tensors are listed as xx, yy, zz, yz, xz and xy. The elastic dipole is minus the formation energy's slope in the strain, with the atoms' chemical potentials fixed. The relaxation volume is that energy's slope in the pressure, where 1 Å³ is 6.24 meV/GPa. It's the crystal's change of volume at a fixed number of sites. An atom's listed neighbours are only its nearest, and may leave out bonds that are over about a tenth longer. Under biaxial strain the crystal is a film on the named plane with a free face, and under uniaxial stress a bar along the named direction with free sides, both by linear elasticity.", "notes": [], "host_crystal": {"space_group": "Im-3m", "a_b_c_Å": {"PBEsol": [3.13, 3.13, 3.13], "r²SCAN": [3.151, 3.151, 3.151], "RPBE": [3.175, 3.175, 3.175]}, "volume_per_atom_Å3": {"PBEsol": 15.33, "r²SCAN": 15.64, "RPBE": 16.0}, "bulk_modulus_GPa": {"PBEsol": 280, "r²SCAN": 272, "RPBE": 249}, "elastic_constants_in_PBEsol_GPa": {"C11": 498, "C12": 171, "C44": 106}}, "structure_in_PBEsol": {"point_group_within_0.04_Å": "m-3m", "in_words": "One Hf has 8 Mo at 2.76 Å, and lies on a site of Mo, which in the perfect crystal has 8 neighbours at a mean 2.71 Å.", "nearest_atoms_Å": ["Hf 0.00 0.00 0.00", "Mo 1.59 1.59 -1.59", "Mo -1.59 -1.59 1.59", "Mo -1.59 -1.59 -1.59", "Mo -1.59 1.59 -1.59", "Mo 1.59 1.59 1.59", "Mo 1.59 -1.59 -1.59", "Mo 1.59 -1.59 1.59", "Mo -1.59 1.59 1.59"]}, "Bader_charges_and_volumes_in_PBEsol": "Hf +0.99 e and 13.4 Å³", "elastic_dipole_eV": {"PBEsol": [6.8, 6.8, 6.8, 0.0, 0.0, 0.0], "r²SCAN": [7.0, 7.0, 7.0, 0.0, 0.0, 0.0], "RPBE": [7.1, 7.1, 7.1, 0.0, 0.0, 0.0]}, "relaxation_volume_Å3": {"PBEsol": 3.9, "r²SCAN": 4.1, "RPBE": 4.5}, "slopes_of_the_formation_energy": {"meV_per_%_of_biaxial_strain": {"(1 1 0)": {"PBEsol": -75, "r²SCAN": -78, "RPBE": -79}}, "meV_per_%_of_strain_under_uniaxial_stress": {"[1 0 0]": {"PBEsol": -33, "r²SCAN": -36, "RPBE": -35}}}, "agreement_of_the_methods": "Each of the defect's volumes and slopes has 3 methods. Of the 3 that aren't close to zero, they agree on every sign, and their range is a median 7% of the largest size.", "series_in_PBEsol": {"hydrostatic_pressure": {"volume_change_%": [-1.5, 0.0, 1.5], "pressure_GPa": [4.34, 0.0, -4.06], "defect": {"change_in_formation_energy_meV": [102, 0, -103], "mean_distance_from_Hf_to_its_8_nearest_Mo_Å": [2.74, 2.756, 2.772]}}, "biaxial_strain_on_(1 1 0)": {"strain_%": [-2.0, -1.0, 0.0, 1.0, 2.0], "stress_GPa": [-10.17, -4.84, 0.0, 4.36, 8.28], "volume_change_per_unit_strain": 1.09, "defect": {"change_in_formation_energy_meV": [152, 76, 0, -74, -146], "mean_distance_from_Hf_to_its_8_nearest_Mo_Å": [2.734, 2.745, 2.756, 2.768, 2.78]}}, "uniaxial_stress_along_[1 0 0]": {"strain_%": [-1.0, 0.0, 1.0], "stress_GPa": [-4.2, 0.0, 4.0], "volume_change_per_unit_strain": 0.49, "defect": {"change_in_formation_energy_meV": [34, 0, -33], "mean_distance_from_Hf_to_its_8_nearest_Mo_Å": [2.751, 2.756, 2.761]}}}, "run_times": ["PBEsol relaxation, in the DFT code (128 atoms): 55 s on 32 vCPUs (AMD EPYC).", "PBEsol relaxation and search for lower states of the perfect supercell, in the DFT code (128 atoms): 113 s on 32 vCPUs (AMD EPYC).", "PBEsol relaxation and search for lower states, in the DFT code (128 atoms): 560 s on 32 vCPUs (AMD EPYC).", "PBEsol relaxations and searches for lower states under strain of the perfect supercell, in the DFT code, 3 runs (128 atoms): 189 to 1,262 s each on 32 vCPUs (AMD EPYC).", "PBEsol relaxations and searches for lower states under strain, in the DFT code, 3 runs (128 atoms): 1,250 to 3,729 s each on 32 vCPUs (AMD EPYC).", "r²SCAN relaxation and search for lower states of the perfect supercell, in the DFT code (128 atoms): 97 s on 32 vCPUs (AMD EPYC).", "r²SCAN relaxation and search for lower states, in the DFT code (128 atoms): 703 s on 32 vCPUs (AMD EPYC).", "RPBE relaxation and search for lower states of the perfect supercell, in the DFT code (128 atoms): 63 s on 32 vCPUs (AMD EPYC).", "RPBE relaxation and search for lower states, in the DFT code (128 atoms): 547 s on 32 vCPUs (Intel Xeon)."]}